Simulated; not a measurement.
{"formula": "ZrS2", "space_group": "P-3m1", "property": "point defect", "of": {"defect": "Cl on S's site"}, "method": {"name": "HSE06 supercell at one k-point, with the atoms held where r²SCAN+rVV10 left them after a search in PBEsol, and corrected for its size", "program": "VASP 6.6.1, with our DFT code for the band gap and the permittivities, and pydefect 0.10.1 for the correction"}, "notes": ["Charges from +1 to −1 were calculated, in a supercell of 54 atoms whose images lie 11.0 Å apart. There, at one mean-value k-point, away from Γ, VASP relaxed nine defect structures with PBEsol, and then, with r²SCAN+rVV10, the best at each charge that the defect held. A relaxation stops, often at its first step in the second functional, once it is predicted to gain under 4 meV more in the first or 8 meV in the second, and that gain is counted. One that runs out of steps may have up to 50 meV left. The size correction (after Kumagai and Oba) uses a static permittivity of 6 to 43 by axis.", "Only the nearest neighbours are listed, so longer bonds may be left out.", "The remaining notes are on the crystal's structure and ground state.", "A crystal with this formula and space group has been made, but this one began from another, predicted structure, and needn't have the same arrangement of atoms.", "The gap in r²SCAN+rVV10 is typically 20 to 30% too narrow, by our tests."], "caution": "Some of these results are doubtful; see the notes after them.", "values": {"host_band_gap_eV": 1.68, "stable_charges": [1, 0], "further_charges_may_be_stable": true, "transition_levels": [{"charges": "+1/0", "above_valence_band_eV": null, "below_conduction_band_eV": null}]}, "structure": {"cell": {"a": 3.674, "c": 5.862}, "sites": [["Zr", "1a", 0, 0, 0], ["S", "2d", "1/3", "2/3", 0.2461]], "relaxed_in": "r²SCAN+rVV10", "starting_structure": "a guess, made by putting other elements into another crystal's structure, and relaxing or resizing it with learned potentials"}, "ground_state": {"method": "r²SCAN+rVV10", "program": "our DFT code", "energy_above_hull_meV_per_atom": 0, "magnetic_order": "none"}, "notes_on_the_results": {"notes": ["VASP then ran HSE06 on two of the defect's structures and on the perfect cell, with the atoms held. Those are the states that were stable in r²SCAN or might become so, and the hybrid hasn't tested any other charge. The valence-band top is the perfect cell's highest level, moved by r²SCAN's step from its k-point to the true top, and the gap of 1.7 eV is HSE06's by our DFT code.", "A carrier is widely spread in the hybrid. In so small a cell its exchange with itself and the size correction then make its level too deep, so that isn't settled.", "As the Fermi level rises through the gap, the defect's charge goes from +1 to 0. (+1/0) isn't settled, and came out 1.59 eV above the valence-band top and 0.09 eV below the conduction-band bottom. No negative state was found to be stable in the gap.", "Counting from the valence-band top, the study from r²SCAN+rVV10's energies, in the same gap, has (+1/0) shallow, about 0.019 eV from the conduction-band bottom by a hydrogen-like model.", "At a charge of +1, it has 3 Zr at 2.71 Å, where S had 3 Zr at 2.57 Å. At a charge of 0, with one unpaired electron and 85% of the atoms' spin on eight Zr, it has 3 Zr at 2.72 Å, where S had 3 Zr at 2.57 Å.", "At a charge of 0 a carrier has a wide orbital, which in so small a cell gains up to 0.11 eV too much by exchange with itself, so it may be bound that much less.", "At a charge of −1 the extra electrons spread widely from each of the search's usual starting structures that settled in PBEsol, whose conduction band lies too low. So three distorted starting structures were relaxed again at a k-point where that band lies 0.22 eV higher. None gave a settled structure with those electrons localised in the gap. A DX centre isn't ruled out.", "The remaining notes are on the crystal's structure and ground state.", "The crystal's relaxation began in space group P-3m1 with 9 atoms in the primitive cell, and ended within 0.03 Å of a smaller cell in that group."], "on_the_method": {"known_error": "Twenty donors' levels were 0.13 eV from measured ones on average, but the eight deeper than 0.1 eV were 0.3 off and the worst 1.2."}}, "run_times": {"this_property": ["Our DFT code, r²SCAN single point, 2 runs (3 atoms): 3 s (144 k-points) and 4 s (700 k-points) on 4 vCPUs (AMD EPYC).", "Our DFT code, r²SCAN single point with band energies, 2 runs (3 atoms, 144 k-points): 4 s (bands at 41 k-points) and 6 s (bands at 127 k-points) on 4 vCPUs (AMD EPYC).", "Our DFT code, HSE06 single point with band energies (3 atoms, 288 k-points, bands at 3 k-points): 15 s on 16 vCPUs (Intel Xeon).", "Our DFT code, r²SCAN single point with band energies (3 atoms, 288 k-points, bands at 4 k-points): 4 s on 4 vCPUs (Intel Xeon).", "Our DFT code, r²SCAN DFPT Γ-point phonons, permittivity and Born charges with their ground state (3 atoms, 288 k-points, further k-points of its own for the field's response): 17 s on 4 vCPUs (Intel Xeon).", "pydefect, finite-size charge corrections, 10 runs: 2 to 4 s each on 4 vCPUs, summing to 27 s.", "Its runs, timed or not, include those on the perfect crystal, and the semilocal search for the defect's structures."]}}